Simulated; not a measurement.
{"formula": "Ni2AuZn3", "space_group": "P4/mmm", "property": "optical response and colour of a metal", "method": {"name": "r²SCAN", "program": "dft", "known_error": "In our tests on 21 metals, its reflectance near 633 nm missed the measured one by 4 percentage points in the median, but by 19 to 28 in copper, TiN and AuAl₂, and in an earlier test by 38 in VN."}, "notes": ["The spectrum is that of independent particles, without local fields or spin–orbit coupling. The free electrons' damping isn't calculated, but taken as 0.1 eV. The transitions between bands are smeared by 0.1 eV, and their lifetimes, which would smooth peaks and dips, are left out.", "A reflectance is a flat surface's at normal incidence, and the colour is that of its mirror reflection in daylight. They and ε are means over polarisations. The film is free-standing and has that mean ε, and the sunlight is AM1.5G. The sphere is far smaller than the wavelength, and a value for a range is a mean over photon energy. The dip is the lowest clear local minimum from 390 to 750 nm, and its place is only rough.", "The lowest plasmon is taken as the first energy at which ε₁ rises through zero with an ε₂ under 2, or under 5 if that zero is sharp. The strongest peak of energy loss can lie far higher. Over 8 eV ε₁ often grazes zero, so the plasmon can be many eV wide, and another zero could have counted. Its energy hasn't been tested against measurement."], "structure": {"cell": {"a": 2.75, "c": 10.292}, "sites": [["Ni", "2g", 0, 0, 0.3499], ["Au", "1a", 0, 0, 0], ["Zn", "1d", 0.5, 0.5, 0.5], ["Zn", "2h", 0.5, 0.5, 0.1993]], "relaxed_in": "r²SCAN", "starting_structure": "a calculated one from the Alexandria database"}, "values": {"unscreened_plasma_energy_of_free_electrons_eV": 6.47, "least_unscreened_plasma_energy_over_polarisations_eV": 6.2, "polarisation_of_plasmon_and_onset": "along c", "lowest_plasmon_eV": 13.45, "interband_onset_eV": null, "reflectance_percent": {"450 nm": 41, "550 nm": 53, "633 nm": 64, "650 nm": 66}, "permittivity_at_633_nm": {"ε1": -8.6, "ε2": 11}, "dip_in_reflectance": {"wavelength_nm": 470, "reflectance_percent": 39}, "interband_ε2": {"0.5 eV": 77, "0.75 eV": 34, "1 eV": 20, "1.25 eV": 17, "1.5 eV": 16, "2 eV": 10, "3 eV": 12, "5 eV": 7.9}, "plasmonic_quality_−ε1/ε2_at_633_nm": 0.78, "colour_CIELAB": {"L*": 78, "a*": 6, "b*": 13, "C*": 14}, "sunlight_absorbed_by_an_opaque_piece_percent": 34, "daylight_through_a_10_nm_film_percent": 40, "width_of_hyperbolic_range_eV": 0.0, "absorption_of_a_small_sphere_in_water_um2_per_um3": {"400 to 700 nm": 22, "700 to 1350 nm": 4.7}, "mean_interband_ε2_from_800_to_2500_nm": 28}, "ground_state": {"method": "r²SCAN", "program": "dft", "energy_above_hull_meV_per_atom": 21, "magnetic_order": "none"}, "notes_on_the_results": {"notes": ["The free electrons' plasma energy is 6.47 eV (6.2 across c and 7.0 along c). The plasmon is given for light polarised along c, where the crystal conducts best. With the transitions between bands, the lowest plasmon lies at 13.45 eV, where that polarisation's ε₁ rises through zero and ε₂, with the free electrons' part, is 1.5.", "Up to 8 eV, the mean ε₂ of the transitions between bands has a local peak of 14 at 3.6 eV. For light polarised along c, the ε₂ of the transitions between bands is already over 1 at 0.3 eV, the lowest energy that is looked at, so no onset is given. A clear window, in which it stays under 1 just above the plasmon, is looked for only where the plasmon lies under 5 eV.", "Between 0.5 and 5 eV, a small sphere of it in water absorbs with its most prominent peak at 2.40 eV, where its cross-section for each volume is 29 μm² per μm³ and ε is −1.5 + 7.7i for the polarisation that absorbs most. By 5 eV that cross-section has risen further, to 66. The sphere's plasmon needs ε₁ near −3.5 and a small ε₂.", "From 2.50 eV to 3.71 eV, ε₁ is negative for one polarisation and positive for another. But to count as hyperbolic it has to be larger in size than ε₂ in both, and no such range is 0.05 eV wide. Within that stretch it comes nearest at 3.48 eV, where ε is 5.1 + 11i across c and −5.3 + 12i along c."]}, "run_times": {"this_property": ["r²SCAN single point with independent-particle optics (6 atoms, 726 k-points, 363-point k-mesh for the optics, 83 bands, k·p interpolation between the k-points): 51 s on 4 vCPUs (AMD EPYC)."]}}